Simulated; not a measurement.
{"formula": "EuZn2Ge2", "space_group": "I4/mmm", "property": "relaxed structure and formation energy", "method": {"name": "r²SCAN", "program": "dft", "known_error": "On alloys and other crystals with few anions or none in our tests, it missed measured formation enthalpies by 0.05 eV per atom and volumes by 1.5% on average. Its competing phases and elements may have used one too. Put on one zero, their energies agreed within 0.13 meV per atom in nine of ten, but about one magnetic run in fifty ended in another state."}, "notes": ["A learned potential took the relaxation's first steps, and DFT finished it. No distortion of lower symmetry was looked for, except any that an order of spins or orbitals brings, so the crystal may be unstable against one.", "The hull is built from a list of measured and predicted phases of these elements, in the same method. Most of those were relaxed by a learned potential and then loosely by DFT, which in a few left the potential's cell as it was.", "The states at the Fermi level are averaged over about 0.1 eV.", "A real form can lie above another if it is made at high pressure or temperature. DFT can also misrank two forms, as r²SCAN puts rutile above anatase, and hcp Co above bcc.", "r²SCAN puts Eu's filled 4f levels too high, which narrows the gap of a compound of divalent Eu or closes it, and its volume can be 5% too small.", "r²SCAN can choose the wrong magnetic order in a metal."], "structure": {"cell": {"a": 4.302, "c": 10.554}, "sites": [["Eu", "2a", 0, 0, 0], ["Zn", "4d", 0, 0.5, 0.25], ["Ge", "4e", 0, 0, 0.3812]], "relaxed_in": "r²SCAN", "before_relaxation": {"source": "a calculated one from the Materials Project", "space_group": "I4/mmm", "cell": {"a": 4.298, "c": 10.61}, "sites": [["Eu", "2a", 0, 0, 0], ["Zn", "4d", 0, 0.5, 0.25], ["Ge", "4e", 0, 0, 0.3813]]}}, "values": {"formation_energy_eV_per_atom": -0.446, "energy_above_hull_meV_per_atom": 6, "cohesive_energy_eV_per_atom": 3.02, "band_gap_eV": 0.0, "states_at_fermi_level_per_eV_per_atom": 0.29, "unenhanced_sommerfeld_coefficient_mJ_per_K2_per_mol_of_atoms": 0.69, "density_g_per_cm3": 7.28, "volume_Å3_per_atom": 19.53, "magnetic_order": "ferromagnetic", "kind_of_order_is_decided_in_this_method": true, "net_moment_μB_per_formula_unit": 6.99, "dimensions_of_bonding": 3, "is_polar": false, "nearest_neighbours_Å": {"Ge–Ge": 2.51, "Zn–Ge": 2.56, "Eu–Ge": 3.29}, "neighbours": {"Eu": "8 Ge at 3.29 Å and 8 Zn at 3.40 Å", "Zn": "4 Ge at 2.56 Å, 4 Zn at 3.04 Å and 4 Eu at 3.40 Å", "Ge": "1 Ge at 2.51 Å, 4 Zn at 2.56 Å and 4 Eu at 3.29 Å"}, "lowest_mixture_of_other_formulas": [{"formula": "Eu2Zn5Ge3", "space_group": "Ibam", "share_of_atoms": 0.571, "formation_energy_eV_per_atom": -0.458, "structure_is_by_analogy": true}, {"formula": "Eu3Zn4Ge4", "space_group": "Immm", "share_of_atoms": 0.314, "formation_energy_eV_per_atom": -0.581, "structure_is_by_analogy": true}, {"formula": "Ge", "share_of_atoms": 0.114}], "energy_above_that_mixture_meV_per_atom": -1}, "measured": ["The measured magnetic order is antiferromagnetic, by magnetic susceptibility, at low temperature (Kranenberg et al., Journal of Solid State Chemistry, 2002).", "The measured Néel temperature is 10 ± 0.5 K, by magnetic susceptibility (Kranenberg et al., Journal of Solid State Chemistry, 2002).", "A real order can be non-collinear, or repeat over a longer distance than any of the few arrangements that are calculated.", "Measured: saturation moment per atom 1.32 μB (powder, in a saturating field, 2 K, magnetization at 5.5 T)."], "notes_on_the_results": {"notes": ["The formation energy is relative to distorted bcc Eu (antiferromagnetic in r²SCAN), hcp Zn and diamond Ge.", "The crystal lies 6 meV per atom above another structure of this formula, one from the Materials Project in space group P4/nmm. That structure has a formation energy of −0.451 eV per atom and 19.5 Å³ per atom, and is listed with 10 atoms in its primitive cell. On its own mesh of k-points, that structure's gap is zero in r²SCAN.", "The relaxed crystal is itself among the listed phases, one from the Materials Project, and the Materials Project or the COD lists a sample in its space group.", "Its electrons could fill whole bands, but these overlap the next by at least 0.98 eV."]}, "run_times": {"relaxation_and_ground_state": ["r²SCAN single point, 7 runs (spin-polarised): from 12 s (5 atoms, 128 k-points) to 34 s (10 atoms, 432 k-points) on 4 vCPUs (AMD EPYC), summing to 2.5 min.", "r²SCAN single point, 2 runs (spin-polarised, light settings): 14 s (10 atoms, 288 k-points) and 16 s (20 atoms, 144 k-points) on 16 vCPUs (AMD EPYC).", "r²SCAN relaxation (5 atoms, 400 k-points, spin-polarised, 6 steps): 27 s on 4 vCPUs (AMD EPYC).", "r²SCAN relaxation (10 atoms, 432 k-points, spin-polarised, 5 steps): 19 s on 16 vCPUs (AMD EPYC).", "r²SCAN single point with band energies (5 atoms, 864 k-points, bands at 199 k-points, spin-polarised): 13 s on 16 vCPUs (AMD EPYC).", "Together these used 28 vCPU-minutes."]}}